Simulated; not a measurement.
{"property": "binding of a point defect to a dislocation", "host": "C", "host_structure": "diamond-cubic", "dislocation": "30° Shockley partial", "burgers_vector": "1/6⟨112⟩, 1.45 Å long", "line": "⟨110⟩", "glide_plane": "{111}", "form": "glide set, with its core atoms paired along the line", "defect": "interstitial B", "series": ["Interstitials at the 30° Shockley partial in diamond, by defect", "Interstitial B at the dislocations of diamond, by dislocation", "Interstitial B at the 30° Shockley partial in diamond-cubic elements, by host"], "definition": "The defect's energy in the perfect crystal less that at its best place found at the core, each over the same cell without it, so that a positive value means attraction. The defect is defined by the atoms added and removed, and may take any shape. The main value has the Fermi level at the middle of each method's own gap, and on each side the charge that HSE06 makes stable there, among those found. The cores' own bands keep their filling.", "cell": "A periodic cell of 576 atoms, 10.1 Å long along the line, has two straight dislocations of opposite sign, joined by a ribbon of intrinsic stacking fault. Each lies 11 Å from the nearest other, and the cell was strained to cancel its mean stress, except along the line. One dislocation takes the defect.", "method": "Plane-wave PAW DFT in our DFT code, at 0 K, with no vibrations or spin–orbit coupling. Every run has a cutoff of 330 eV (the middle of its fade, and below the program's default for many elements) and Gaussian smearing of 0.01 eV. r²SCAN relaxed the structures, at its own lattice. The values in HSE06 and a dielectric-dependent r²SCAN hybrid (17.3% exact exchange, which is 1/ε∞ in r²SCAN) are single points on those. Each supercell's energy follows our DFT code's search for lower electronic states, magnetic ones included. The reference is a perfect supercell of 576 atoms with the same length along the line. Forces are under 0.02 eV/Å, at the k-point (¼, ¼, ¼). Charged cells have Kumagai and Oba's correction, with r²SCAN's static permittivity (a mean of 5.8), and the two cells are aligned by the potential at the atoms farthest from the cores. A charge counts only where our own test finds its carriers bound to the defect, and not spread through the cell or along a core. A carrier that only a hybrid's own relaxation would trap is missed.", "search": "At the core the learned potential PET-MAD made 96 relaxations, from unlike hollows and other places and from random leaps. At each charge of the main search another learned potential relaxed 76 starts. In 192 more in all, the interstitial had changed places with a near atom. DFT relaxed 30 structures: the lowest of those, and at other charges its own lowest. The perfect crystal was searched likewise, with 21 in DFT.", "known_errors": "This kind of calculation missed its small check against measurements. In Si, r²SCAN binds neutral O 44% and neutral B 90% more strongly than measured, and neutral Au 53% more weakly, though measurements average over sites. A weaker check of sites, mostly against images of nitride alloys, passed with 9 of 10: in eight cases in GaN, AlN and diamond (four from one experiment) r²SCAN puts the solute on the observed side of the core, as its size alone would, and in GaN it picks the dislocation that gathers more Al, but not the one that gathers more Mg. Binding energies in other hosts, and the charge levels, are unchecked. In 15 repeats, a cell with 1.8 times the atoms changed r²SCAN's binding by 0.025 eV (3%) on average, and by up to 0.08 eV (20%) for a charged dopant in GaAs. In 5, a longer line changed it by 0.016 eV (1%) on average. In 29 random cases, two searches from different seeds, one twice as wide and neither with exchanges of atoms, gave main values within 0.05 eV in 25. For a vacancy and an interstitial in SiC they differed by 0.6 and 0.7 eV (19 and 66%). In 6 cases the energy at some charge differed by over 0.1 eV, so the other charges and the levels are less sure. On 67 bindings in 14 semiconductors, r²SCAN in VASP differed by 0.024 eV (2%) on average, and at most by 0.18 eV (43%), for Cu in InP. That leaves out five in which VASP ended in another spin state, and those in which it gave no value. In 58 tests of r²SCAN, PBEsol and RPBE on small cells, these settings gave forces within 0.5% of those at 600 eV with the default cores.", "doubts": ["Some of these results are doubtful; see the notes after them."], "charge": {"at_the_core": 0, "in_the_perfect_crystal": -1}, "binding_energy_eV": {"r²SCAN": 6.47, "HSE06": 6.6, "dielectric-dependent r²SCAN hybrid": 6.53}, "agreement": "All find attraction. They span 0.13 eV, or 2% of their mean size.", "by_charge": {"+3": {"r²SCAN at the core": "not calculated", "r²SCAN in the perfect crystal": "10 C at 1.60–1.87 Å, 0.0 μB, and metastable, as freeing carriers to a band gains 2.56 eV"}, "+2": {"r²SCAN at the core": "not calculated", "r²SCAN in the perfect crystal": "leaves holes in a band"}, "+1": {"r²SCAN at the core": "4 C at 1.52–1.74 Å, 0.0 μB", "r²SCAN in the perfect crystal": "4 C at 1.49–1.62 Å, 0.0 μB", "binding_eV": {"r²SCAN": 6.35, "HSE06": 6.4}}, "0": {"r²SCAN at the core": "5 C at 1.52–1.88 Å, 1.0 μB", "r²SCAN in the perfect crystal": "5 C at 1.53–1.90 Å, 1.0 μB", "binding_eV": {"r²SCAN": 6.71, "HSE06": 6.74}}, "−1": {"r²SCAN at the core": "4 C at 1.54–1.63 Å, 0.0 μB", "r²SCAN in the perfect crystal": "4 C at 1.59–1.62 Å, 0.0 μB", "binding_eV": {"r²SCAN": 6.19, "HSE06": 6.17}}, "−2": {"r²SCAN at the core": "4 C at 1.53–1.63 Å, 1.0 μB", "r²SCAN in the perfect crystal": "4 C at 1.59–1.61 Å, 1.0 μB, and metastable, as freeing carriers to a band gains 0.12 eV"}, "−3": {"r²SCAN at the core": "not calculated", "r²SCAN in the perfect crystal": "4 C at 1.59–1.61 Å, 0.0 μB, and metastable, as freeing carriers to a band gains 1.01 eV"}}, "charge_levels": {"about": "Transitions between the charges that count, in eV above the perfect crystal's valence edge, so with no shallow, hydrogen-like ones. HSE06 has only the charges that r²SCAN makes stable in or near its gap, at the core or in the crystal. The core's are given only within the window in which the clean core stays neutral, as judged by the clean array's bands and by opening a bond to trap two carriers. Here it's narrowed by a deeper trap, which separate runs found by relaxing a guest's charged form without the guest.", "r²SCAN": {"crystal's_gap": 4.38, "in_the_perfect_crystal": {"+1/0": 0.69, "0/−1": 1.94}, "window": [0.07, 3.77], "at_the_core": {"+1/0": 0.33, "0/−1": 2.47, "−1/−2": 3.72}, "binding_eV_with_the_Fermi_level_at_the_window's_ends": [6.35, 6.23]}, "HSE06": {"crystal's_gap": 5.29, "in_the_perfect_crystal": {"+1/0": 1.15, "0/−1": 2.49, "−1/−2": 5.09}, "window": [0.07, 4.58], "at_the_core": {"+1/0": 0.8, "0/−1": 3.07, "−1/−2": 4.25}, "binding_eV_with_the_Fermi_level_at_the_window's_ends": [6.4, 6.5]}}, "by_place": {"about": "r²SCAN's binding at each unlike place that it relaxed, with the charge +1 there and in the perfect crystal.", "columns": ["x from the core's middle (Å)", "y", "the clean site's volume (% over the crystal's)", "nearest atoms", "binding (eV)"], "rows": [[1.0, 0.2, 3.9, "4 C at 1.52–1.74 Å", 6.35], [2.2, 2.4, -1.0, "5 C at 1.52–1.87 Å", 6.13], [1.1, -1.3, 5.8, "5 C at 1.60–1.77 Å", 5.15], [1.2, 0.4, 5.0, "3 C at 1.40–1.46 Å", 4.51], [0.0, -1.5, 6.1, "4 C at 1.53–1.58 Å", 4.38], [0.5, 0.6, 3.8, "3 C at 1.41–1.57 Å", 3.97], [0.8, -1.6, 6.3, "3 C at 1.37–1.50 Å", 3.93], [0.9, 0.6, 3.9, "4 C at 1.48–1.59 Å", 3.71]]}, "structures_in_r²SCAN": {"about": "Of the main states. Atoms are given in Å from the guest, with z along the line, and at the core y normal to {111}. The crystal's nearest neighbours are 1.54 Å apart. An interstitial's clean site is the six nearest atoms of the clean cell. A Löwdin charge depends on its basis, and suits only a comparison of the two places.", "clean_core": {"period_ang": 5.03, "in_5.03_ang_of_line": {"rings_of_3_4_5_or_7_atoms": {"5": 3}, "atoms_without_their_four_usual_neighbours": {}}, "shortest_and_longest_bonds_ang": {"C–C": [1.47, 1.71]}, "least_and_greatest_bond_angle_deg": [91, 125]}, "at_the_core": {"ang_from_the_core's_middle": 3.3, "side": "the extra half-plane's (compressed)", "clean_site's_Voronoi_volume_percent_over_the_crystal's": -1.0, "electron's_potential_energy_at_the_clean_site_over_the_far_atoms'_eV": 0.05, "nearest_atoms": "5 C at 1.52–1.88 Å", "host_atoms_that_moved_over_0.3_bonds": 6, "Lowdin_charge_e": 0.04, "moment_added_to_the_cell_muB": 1.0, "atoms": ["B 0.00 0.00 0.00", "C -0.71 0.55 -1.23", "C 1.52 0.43 -0.04", "C -0.72 0.45 1.36", "C 0.26 -1.58 -0.63", "C -0.91 -1.64 0.00", "C -2.11 0.00 -1.11", "C -0.68 2.02 -1.20", "C 0.05 -0.02 -2.45", "C 1.50 1.96 0.00", "C -0.68 1.97 1.33", "C 2.20 -0.10 1.19", "C 0.03 -0.09 2.52", "C 2.23 -0.09 -1.33", "C 0.09 -1.50 -2.13", "C -2.16 -0.03 1.49", "C 1.50 -2.18 -0.25", "C -2.01 -1.51 -0.97", "C -1.02 -2.17 1.30"]}, "in_the_perfect_crystal": {"nearest_atoms": "4 C at 1.59–1.62 Å", "host_atoms_that_moved_over_0.3_bonds": 3, "Lowdin_charge_e": -0.04, "moment_added_to_the_cell_muB": 0.0, "guest's_Hirshfeld_moment_muB": 0.01, "charge_correction_eV": 0.21, "atoms": ["B 0.00 0.00 0.00", "C -0.73 0.52 -1.31", "C 1.51 0.52 -0.04", "C 0.01 -1.60 -0.03", "C -0.79 0.31 1.37", "C 2.21 -0.02 1.21", "C -2.16 -0.02 -1.29", "C 0.01 -0.02 -2.55", "C 0.74 -2.10 1.23", "C -0.44 2.39 0.76", "C -1.44 -2.10 -0.03", "C 0.01 -0.12 2.55", "C -2.22 -0.12 1.27", "C 2.21 -0.01 -1.30", "C 0.74 -2.09 -1.28", "C -0.98 1.67 1.69", "C -0.70 2.06 -1.41", "C 1.58 2.06 -0.12"]}}, "notes_on_the_results": {"doubts": ["Atoms over two bonds from the defect moved by up to 0.9 Å, so the core has shifted or been rebuilt, and the value holds for one defect in each 10 Å of line."]}, "run_times": ["r²SCAN relaxation of the host alone in the dipole's cell, with a search for lower electronic states, in our DFT code (576 atoms): 303 s on 8 vCPUs (AMD EPYC).", "a search of a defect's sites and shapes, with the learned potential PET-MAD, 2 runs (576 atoms): 736 to 914 s each on 16 vCPUs (Intel Xeon).", "r²SCAN relaxation of the defect in the dipole's cell, with a search for lower electronic states, in our DFT code, 30 runs (577 atoms): 14 to 41 s each on one H100.", "relaxations with a learned potential, and not DFT, 21 runs (577 atoms): 11 to 48 s each on one shared H100.", "r²SCAN relaxation of the host after the guest has left, in the dipole's cell, with a search for lower electronic states, in our DFT code, 8 runs (576 atoms): 18 to 69 s each on one H100.", "HSE06 single point of the defect in the dipole's cell, with a search for lower electronic states, in our DFT code, 4 runs (577 atoms): 23 to 24 s each on one H100.", "HSE06 single point of the host alone in the dipole's cell, with a search for lower electronic states, in our DFT code (576 atoms): 27 s on one H200.", "r²SCAN relaxation of carriers that the clean core traps, in the dipole's cell, with a search for lower electronic states, in our DFT code, 2 runs (576 atoms): 332 to 744 s each on 8 vCPUs (AMD EPYC).", "dielectric-dependent r²SCAN hybrid single point of the defect in the dipole's cell, with a search for lower electronic states, in our DFT code (577 atoms): 34 s on one H100.", "dielectric-dependent r²SCAN hybrid single point of the host alone in the dipole's cell, with a search for lower electronic states, in our DFT code (576 atoms): 30 s on one H200.", "r²SCAN relaxation of the host alone in the perfect supercell, with a search for lower electronic states, in our DFT code (576 atoms): 261 s on 8 vCPUs (AMD EPYC).", "r²SCAN relaxation of the defect in the perfect supercell, with a search for lower electronic states, in our DFT code, 21 runs (577 atoms): 14 to 64 s each on one H100.", "HSE06 single point of the defect in the perfect supercell, with a search for lower electronic states, in our DFT code, 4 runs (577 atoms): 22 to 45 s each on one H100.", "HSE06 single point of the host alone in the perfect supercell, with a search for lower electronic states, in our DFT code (576 atoms): 25 s on one H200.", "dielectric-dependent r²SCAN hybrid single point of the defect in the perfect supercell, with a search for lower electronic states, in our DFT code (577 atoms): 27 s on one H100.", "dielectric-dependent r²SCAN hybrid single point of the host alone in the perfect supercell, with a search for lower electronic states, in our DFT code (576 atoms): 42 s on one H200."]}